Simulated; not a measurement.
{"step": "H in the N vacancy → the vacancy + H on a nearby anion, in a cell of charge +2", "site": "a vacancy of N", "place": "3.5 Å into the GaN from interface 2, the N face, (000-1), of GaN under Al₂O₃", "stack": "Al₂O₃ on GaN(0001)", "series": ["the step H in the N vacancy → the vacancy + H on a nearby anion, in a cell of charge +2, at the N vacancy of GaN in a stack of Al₂O₃ on GaN(0001), by its depth at interface 2, the N face, (000-1), of GaN under Al₂O₃"], "model": "The clean cell has 285 atoms and is 11.5 × 11.5 Å in the plane. It repeats 13 Å of GaN and 11 Å of amorphous Al₂O₃, with no vacuum. The cell is a periodic stack of 13 Å of GaN(0001), at its own r²SCAN lattice in the plane, and 11 Å of amorphous Al₂O₃, of about 3.2 g/cm³. The channel's two faces have 14 Ga–O, 12 N–Al, 3 N–H and 1 Ga–H bonds. The film has just enough oxygen to close every shell. The learned potentials NEP89 and PET-MAD melted the film and cooled it over about 110 ps, with restraints that kept the faces' chosen bonds, the layers and a small dipole, and hindered its crystallising. It was chosen from several such quenches for a clean gap and a weak field in the channel, in r²SCAN. r²SCAN made and undid 24 defects in it, to let it settle, and relaxed its atoms and its period. A real interface has many local structures, and this is only one model. The disorder of so small a cell leaves a built-in field of about 0.9 V/nm in the film, in HSE06, which shifts its levels with depth. The Al₂O₃ has partly ordered, following the crystal, with its O in five planes, so it is no true glass, though its band edges are taken as the glass's.", "method": "Plane-wave PAW DFT in our DFT code, with waves that fade out about a cutoff of 510 eV and end at 561, the one k-point (¼, ¼, ¼) and 0.01 eV of Gaussian smearing. A model of springs sketched routes for this step, with its possible partners and the sides from which they meet. A learned potential followed those, and proposed 4 routes. The meta-GGA r²SCAN took a single point at each one's top, and relaxed the ends of each, with all atoms free in a fixed lattice. It ran a climbing-image nudged elastic band of five inner images on 3 of them, and the one with about the lowest top is given, with a preference for the named bonds and for low ends. The screened hybrid HSE06 then relaxed that route's ends and band again. The values in the double range-separated hybrid HISS are single points on HSE06's structures. A charge's periodic images are removed by this study's own solution of Komsa and Pasquarello's model for layered dielectrics. A band edge is the bulk's in the same functional, lined up by the potential in its layer. Every functional's start, top and end were solved with a search for lower electronic states. This is one step at one site of one model, and another mechanism can be lower. The energies have no vibrations, tunnelling or temperature.", "known_errors": "Against 10 measured activation energies of H₂'s reaction with dangling bonds and of the H's loss, with zero-point terms, HSE06 was 0.35 eV off on average (16% of their size). That missed our marks, but beat predicting no change between like cases. The others' mean misses were: HISS 0.36 eV (17%), r²SCAN 0.39 eV (18%). At the Si and Ge of a channel, its barriers counted from H₂ in the gas were on average 0.33 eV too low (21%), and its energies to free an H atom 0.48 eV too high (18%). Some of the measured barriers count from H₂ dissolved in the oxide, which could move that first error by 0.1 eV (6%) either way. Those are all in Si, SiGe, SiC or SiO₂, and no other material's, passivant's or step's energy was checked. In 162 cases drawn at random, a wider search from another seed found a top over 0.1 eV lower in r²SCAN for 11, by up to 1.05 eV (65% of its barrier). In 124 cases, VASP's r²SCAN barrier on the same structures differed by 0.01 eV on average (0.9%).", "conventions": "The reaction energy is the end's less the start's. Each is this route's own local minimum, with the reactants or the products side by side, and their lowest form can lie well under it. Atoms keep their numbers in the clean stack, but for added ones and the site's own H, which follow those, and z runs across the layers. Each near atom is given in one periodic image, so a bond may cross the cell's edge. An IAO charge is an atom's charge in our DFT code's intrinsic atomic orbitals. This thin cell's gap is wider than the bulk's, so it can hold a carrier on atoms that it would leave in a thick layer.", "bonds_in_HSE06": {"broken": ["N35–Ga52"], "formed": ["N35–H286", "Ga52–Ga56"]}, "barrier_eV": {"HSE06": 2.45, "HISS": 2.73, "r²SCAN": 2.37}, "reverse_barrier_eV": {"HSE06": 1.36, "HISS": 1.51, "r²SCAN": 1.29}, "reaction_energy_eV": {"HSE06": 1.09, "HISS": 1.22, "r²SCAN": 1.09}, "agreement_of_the_functionals": {"spread_of_the_barrier": "0.36 eV, or 15% of HSE06's barrier", "all_give_the_reaction_energy_one_sign": true}, "paths": {"HSE06": {"distance_along_it_angstrom": [0.0, 0.63, 1.26, 1.93, 2.73, 3.57, 4.43], "uncorrected_energy_eV": [0.0, 0.15, 0.94, 2.45, 1.38, 1.24, 1.09], "lengths_angstrom": {"N35–Ga52": [1.89, 1.9, 1.94, 2.05, 2.09, 2.78, 2.8], "N35–H286": [3.24, 2.78, 2.25, 1.5, 1.03, 1.02, 1.02], "Ga52–Ga56": [3.49, 3.61, 3.57, 3.3, 2.98, 2.69, 2.65], "Ga52–H286": [2.14, 1.84, 1.71, 1.68, 2.07, 1.92, 1.96]}}, "r²SCAN": {"distance_along_it_angstrom": [0.0, 0.64, 1.34, 1.94, 2.54, 3.32, 4.02], "uncorrected_energy_eV": [0.0, 0.14, 1.11, 2.37, 1.46, 1.2, 1.09], "lengths_angstrom": {"N35–Ga52": [1.9, 1.91, 1.96, 2.07, 2.28, 2.85, 2.82], "N35–H286": [3.25, 2.79, 2.17, 1.5, 1.04, 1.02, 1.02], "Ga52–Ga56": [3.48, 3.6, 3.51, 3.25, 2.92, 2.64, 2.62], "Ga52–H286": [2.15, 1.84, 1.68, 1.67, 1.92, 1.91, 1.95]}}}, "hydrogen's_vibrations_in_r²SCAN": {"moving_atoms_with_all_others_held": ["H286"], "harmonic_modes_per_cm": {"start": [670, 772, 807], "top": ["1383i", 739, 1582], "end": [720, 867, 3317]}, "zero_point_energy_to_add_eV": {"barrier": {"H": 0.004, "D": 0.003}, "reverse_barrier": {"H": -0.16, "D": -0.113}, "reaction_energy": {"H": 0.165, "D": 0.116}}}, "rates": {"about": "Estimates as (kT/h) exp(−barrier/kT), with any zero-point term above, and with no entropy or tunnelling. They are for atoms that already lie as at that end, so the supply of a reactant isn't in them. A barrier under 0.15 eV has none, nor has a path with no top between its ends, or an end that is held or that lies over a dip. The isotope ratio is from the harmonic partition functions of the modes above. An error of 0.1 eV is a factor of 18 at 125 °C, and of 6 at 400 °C.", "forward at 125 °C": {"log10_per_second": {"HSE06": -18.1, "HISS": -21.7, "r²SCAN": -17.1}, "spread_in_decades": 4.6, "rate_over_that_with_D_for_every_moving_H": 1.1}, "forward at 400 °C": {"log10_per_second": {"HSE06": -5.2, "HISS": -7.3, "r²SCAN": -4.6}, "spread_in_decades": 2.7, "rate_over_that_with_D_for_every_moving_H": 1.3}, "reverse at 125 °C": {"log10_per_second": {"HSE06": -2.3, "HISS": -4.2, "r²SCAN": -1.4}, "spread_in_decades": 2.8, "rate_over_that_with_D_for_every_moving_H": 4.2}, "reverse at 400 °C": {"log10_per_second": {"HSE06": 4.2, "HISS": 3.0, "r²SCAN": 4.7}, "spread_in_decades": 1.7, "rate_over_that_with_D_for_every_moving_H": 2.5}}, "electrons_in_HSE06": {"gap of GaN, eV": 3.21, "start": {"iao_charges": {"H286": -0.17, "Ga52": 0.83, "Ga56": 0.82, "Ga55": 0.81, "Ga25": 0.88, "N35": -0.84}, "localised orbitals over the valence edge of GaN": [{"eV": 3.29, "spin": "both", "filling": 0.0, "largest_shares": {"H286": 0.13, "Ga52": 0.12, "Ga56": 0.06, "N35": 0.04}}]}, "top": {"iao_charges": {"H286": 0.16, "Ga52": 0.64, "Ga56": 0.81, "Ga55": 0.7, "Ga25": 0.83, "N35": -0.81}, "localised orbitals over the valence edge of GaN": [{"eV": -0.36, "spin": "both", "filling": 1.0, "largest_shares": {"N35": 0.15, "H286": 0.14, "Ga52": 0.08, "Ga55": 0.08}}, {"eV": 2.46, "spin": "both", "filling": 0.0, "largest_shares": {"Ga56": 0.23, "H286": 0.15, "N35": 0.1, "Ga55": 0.06}}]}, "end": {"iao_charges": {"H286": 0.25, "Ga52": 0.52, "Ga56": 0.7, "Ga55": 0.78, "Ga25": 0.86, "N35": -0.8}, "localised orbitals over the valence edge of GaN": [{"eV": 2.73, "spin": "both", "filling": 0.0, "largest_shares": {"Ga52": 0.22, "Ga56": 0.14, "Ga55": 0.11, "N41": 0.06}}]}}, "ends_in_HSE06": {"start": [{"atom": "H286", "bonds_angstrom": {}}, {"atom": "Ga52", "bonds_angstrom": {"N36": 1.891, "N35": 1.894, "N67": 1.895}, "bond_angles_degrees": [114.1, 114.2, 116.2]}, {"atom": "Ga56", "bonds_angstrom": {"N71": 1.892, "N44": 1.893, "N41": 1.896}, "bond_angles_degrees": [113.7, 113.7, 114.0]}, {"atom": "Ga55", "bonds_angstrom": {"N70": 1.895, "N39": 1.897, "N43": 1.905}, "bond_angles_degrees": [112.7, 112.9, 114.9]}, {"atom": "Ga25", "bonds_angstrom": {"N7": 1.86, "N11": 1.87, "N10": 1.91}, "bond_angles_degrees": [114.1, 121.1, 123.6]}, {"atom": "N35", "bonds_angstrom": {"Ga52": 1.894, "Ga51": 1.962, "Ga47": 1.985, "Ga20": 2.002}, "bond_angles_degrees": [103.0, 107.7, 108.8, 110.4, 113.0, 113.3]}], "end": [{"atom": "H286", "bonds_angstrom": {"N35": 1.016}}, {"atom": "Ga52", "bonds_angstrom": {"N67": 1.915, "N36": 1.954, "Ga56": 2.646}, "bond_angles_degrees": [107.8, 108.0, 108.4]}, {"atom": "Ga56", "bonds_angstrom": {"N44": 1.897, "N71": 1.919, "N41": 1.924, "Ga52": 2.646}, "bond_angles_degrees": [86.6, 87.1, 112.3, 112.4, 112.9, 141.9]}, {"atom": "Ga55", "bonds_angstrom": {"N70": 1.9, "N39": 1.906, "N43": 1.913}, "bond_angles_degrees": [111.6, 113.1, 113.7]}, {"atom": "Ga25", "bonds_angstrom": {"N7": 1.867, "N11": 1.869, "N10": 1.911}, "bond_angles_degrees": [113.7, 121.3, 121.6]}, {"atom": "N35", "bonds_angstrom": {"H286": 1.016, "Ga47": 1.972, "Ga51": 1.973, "Ga20": 2.006}, "bond_angles_degrees": [92.5, 96.9, 110.5, 115.9, 116.3, 122.4]}]}, "near_atoms_in_HSE06_angstrom": {"start": {"H286": [0.93, 1.41, 0.46], "N35": [-1.35, -0.87, 0.14], "Ga52": [-1.09, 0.85, 0.9], "Ga51": [-0.03, -2.14, 0.86], "Ga55": [2.3, 0.08, 0.94], "N39": [1.73, -1.59, 0.24], "Ga20": [-1.4, -0.85, -1.86], "Ga25": [0.77, 1.39, -2.36], "N7": [-1.02, 0.91, -2.53], "N67": [-0.9, 0.91, 2.78], "N36": [-2.23, 2.18, 0.19], "N6": [-0.01, -2.14, -2.29], "Ga47": [-3.13, -1.4, 0.83], "N70": [2.2, 0.15, 2.83], "Ga21": [-2.25, 2.17, -1.78], "Ga56": [1.35, 3.34, 0.93], "Ga80": [-1.36, -0.89, 3.46], "Ga85": [0.87, 1.42, 3.46], "N42": [-0.45, -3.93, 0.23], "N43": [3.95, 0.67, 0.19], "N2": [-3.13, -1.43, -2.55], "N32": [-4.43, -0.11, 0.15], "Ga48": [-4.02, 1.67, 0.85], "Ga53": [-1.79, 3.97, 0.86], "N71": [1.31, 3.2, 2.81], "N41": [-0.01, 4.45, 0.21], "Ga81": [-2.24, 2.2, 3.43], "N38": [-3.56, -3.16, 0.18], "N44": [3.07, 3.69, 0.22]}, "top, those over 0.1 Å from the start": {"H286": [0.0, 0.0, 0.0], "N35": [-1.24, -0.83, 0.11], "Ga52": [-0.95, 1.03, 0.93], "Ga55": [2.2, 0.09, 0.89], "Ga25": [0.78, 1.39, -2.23]}, "end, those over 0.1 Å from the start": {"H286": [-1.55, -0.05, 0.21], "N35": [-1.45, -1.04, 0.02], "Ga52": [-0.5, 1.42, 0.97], "Ga20": [-1.41, -0.92, -1.98]}}, "other_routes_in_r²SCAN": ["Its top lies 0.01 eV under the given one's.", "Its top lies 0.00 eV over the given one's."], "run_times": ["r²SCAN relaxation in our DFT code (285 atoms): 92 s on 16 vCPUs (AMD EPYC).", "r²SCAN single point with a search for lower states in our DFT code, 4 runs (285 atoms): 141 to 1,143 s each on 16 vCPUs (AMD EPYC, Intel Xeon).", "sketches of the reaction's routes from a model of springs, 2 runs: 4 to 6 s each on 2 vCPUs (AMD EPYC, Intel Xeon).", "searches for saddles and their ends with a learned potential, and not DFT, 2 runs (285 atoms): 29 to 78 s each on one shared H100.", "r²SCAN single point in our DFT code, 15 runs (285 atoms): 46 to 249 s each on 16 vCPUs (AMD EPYC, Intel Xeon).", "r²SCAN relaxation of a reaction's end in our DFT code, 27 runs (285 atoms): 73 to 871 s each on 16 vCPUs (AMD EPYC, AMD EPYC 9755, Intel Xeon).", "r²SCAN elastic band in our DFT code, 9 runs (285 atoms): 664 to 3,701 s each on 16 vCPUs (AMD EPYC, Intel Xeon).", "HSE06 relaxation in our DFT code (285 atoms): 342 s on 16 vCPUs (AMD EPYC).", "HSE06 single point with a search for lower states in our DFT code (285 atoms): 611 s on 32 vCPUs (AMD EPYC).", "HSE06 relaxation of a reaction's end in our DFT code, 2 runs (285 atoms): 697 to 1,002 s each on 16 vCPUs (Intel Xeon).", "HSE06 elastic band in our DFT code (285 atoms): 2,729 s on 32 vCPUs (AMD EPYC).", "HSE06 single point with a search for lower states in our DFT code, 3 runs (285 atoms): 39 to 42 s each on one H100.", "HISS single point with a search for lower states in our DFT code, 3 runs (285 atoms): 53 to 56 s each on one H100.", "HISS single point with a search for lower states in our DFT code (285 atoms): 607 s on 32 vCPUs (AMD EPYC).", "r²SCAN displacements of hydrogen in our DFT code, 3 runs (285 atoms): 221 to 367 s each on 16 vCPUs (AMD EPYC, AMD EPYC 9755, Intel Xeon).", "search of the reaction's routes with the learned potential PET-MAD (285 atoms): 1,531 s on 16 vCPUs (AMD EPYC)."]}